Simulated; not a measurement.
{"formula": "BiCuO2", "space_group": "P2_1/m", "property": "point defect", "of": {"defect": "Pr on Bi's site"}, "method": {"name": "r²SCAN+rVV10 supercell at one k-point, searched from several starting structures in PBEsol, corrected for its size, and set against HSE06's band edges, with the 4f electrons of Pr held in the core, as many as Pr³⁺ has", "program": "VASP 6.6.1, with our DFT code for the band edges and the permittivity, and pydefect 0.10.1 for the correction", "known_error": "This sort of defect wasn't checked systematically, but donors' levels deeper than 0.1 eV were 0.4 eV from measured ones on average, and anion vacancies' 0.6 eV; any level at which the 4f shell of Pr gains or loses an electron is missing, and so is any charge that needs one; formation energies were 0.5 eV off for Schottky and Frenkel pairs, nearly all in halides, and a like calculation of neutral oxygen vacancies was 0.8 eV off."}, "notes": ["Charges from +2 to −2 were calculated, in a supercell of 64 atoms whose images lie 9.7 Å apart. There, at one mean-value k-point, away from Γ, VASP relaxed 13 defect structures with PBEsol, and then, with r²SCAN+rVV10, the best at each charge that the defect held. A relaxation stops, often at its first step in the second functional, once it is predicted to gain under 4 meV more in the first or 8 meV in the second, and that gain is counted. One that runs out of steps may have up to 50 meV left. The size correction (after Kumagai and Oba) uses a static permittivity of 7 to 37 by axis.", "The 4f electrons of Pr are held in the core, so any band edge, level or trapping that they would bring is left out.", "An electron that might trap itself beside it wasn't sought. Only the nearest neighbours are listed, so longer bonds may be left out.", "The remaining notes are on the crystal's structure and ground state.", "r²SCAN binds monovalent Cu in oxides too weakly against divalent Cu and the metal, by about 0.1 eV for each Cu atom in our test against measurement. So it makes Cu₂O unstable against CuO and Cu, though the real one is stable.", "r²SCAN+rVV10 puts Cu's and Ag's filled d levels too high, so such a compound's gap is typically 0.8 to 1.5 eV too narrow, and can close."], "caution": "Some of these results are doubtful; see the notes after them.", "values": {"host_band_gap_eV": 1.83, "stable_charges": [0], "transition_levels": [], "formation_energy_with_fermi_level_at_valence_band_top_eV": {"0": 0.44}, "formation_energy_with_fermi_level_in_mid_gap_eV": 0.44, "growth_for_these_energies": {"favours_the_defect": "most", "chemical_potentials_from_elements_at_0_K_eV": {"Pr": -6.86, "Bi": -1.04}, "in_equilibrium_with": ["the phases into which the crystal would decompose, in its place", "solid Bi₂CuO₄ from the Materials Project", "solid CuO from the Materials Project", "solid Pr₃Bi₅O₁₂ (structure by analogy)"]}}, "structure": {"cell": {"a": 6.019, "b": 3.559, "c": 6.624, "beta": 117.71}, "sites": [["Bi", "2e", 0.0864, 0.25, 0.2723], ["Cu", "2e", 0.4667, 0.25, 0.8393], ["O", "2e", 0.1248, 0.25, 0.6964], ["O", "2e", 0.7994, 0.25, 0.9205]], "relaxed_in": "r²SCAN+rVV10", "starting_structure": "a calculated one from the Materials Project"}, "ground_state": {"method": "r²SCAN+rVV10", "program": "our DFT code", "energy_above_hull_meV_per_atom": 63, "magnetic_order": "none"}, "notes_on_the_results": {"notes": ["Aligned by the mean electrostatic potential, HSE06's valence-band top lies 0.66 eV below r²SCAN+rVV10's, and its conduction-band bottom 0.21 eV above r²SCAN+rVV10's, whose gap is 0.96 eV with the supercell's settings. These values leave out spin–orbit coupling, which narrows the ground state's gap by 0.07 eV. Unless it is said below, a deep level stays put while those edges move, so its depth changes by that edge's shift.", "The defect is neutral at every Fermi level, with no level in the gap.", "At a charge of 0, it has 6 O at 2.36 to 2.49 Å, where Bi had 5 O at 2.16 to 2.47 Å.", "The competing phases have Pr only as trivalent, so a real phase with another valence could raise the defect's least cost. These energies put the crystal 63 meV per atom above its competing phases of other formulas, so it is taken as level with them, which narrows the chemical potentials' range or fixes them.", "O₂ is taken as no richer than at 1000 K and 1 bar, and all else is at 0 K. No growth is in equilibrium with so unstable a crystal. Its own atoms' chemical potentials are on average 0.06 eV higher than those that are used, and one element's may be many times that, which would shift the formation energies, but not the levels.", "The remaining notes are on the crystal's structure and ground state.", "Learned potentials relaxed some other structures of this formula and put them higher, and DFT didn't calculate them, so one may still be lower."]}, "run_times": {"this_property": ["Our DFT code, r²SCAN single point, 2 runs (8 atoms): 7 s (80 k-points) and 12 s (288 k-points) on 4 vCPUs (AMD EPYC).", "Our DFT code, r²SCAN single point with band energies, 3 runs (8 atoms, 80 k-points): from 9 s (bands at 42 k-points) to 17 s (bands at 153 k-points) on 4 vCPUs (AMD EPYC), summing to 35 s.", "Our DFT code, HSE06 single point with band energies (8 atoms, 128 k-points, bands at 2 k-points): 60 s on 16 vCPUs (AMD EPYC).", "Our DFT code, r²SCAN single point with band energies (8 atoms, 150 k-points, bands at 4 k-points): 9 s on 4 vCPUs (AMD EPYC).", "Our DFT code, r²SCAN DFPT Γ-point phonons, permittivity and Born charges with their ground state (8 atoms, 180 k-points, further k-points of its own for the field's response): 44 s on 16 vCPUs (AMD EPYC).", "pydefect, finite-size charge corrections, 12 runs: 2 to 4 s each on 4 vCPUs, summing to 27 s.", "Its runs, timed or not, include those on the perfect crystal, and any on an element, but not those behind its hull of competing phases."]}}